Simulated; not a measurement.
{"formula": "Ag2Pb3Bi7Cu3S16", "space_group": "P2_1/m", "property": "electric field gradients and quadrupole couplings", "method": {"name": "r²SCAN", "program": "dft", "known_error": "In our tests on 74 crystals, 83 quadrupole couplings of various elements lay typically 10% from the measured ones, and within 25% four times in five, though small ones can be far off."}, "notes": ["The gradients are for atoms at rest. Vzz is the tensor's principal value of largest size. A coupling is the size of eQVzz/h, for the isotope's tabulated quadrupole moment Q (Stone, IAEA, INDC(NDS)-0833, 2021, and for Bi arXiv:2503.19488). A site's number counts its element's sites in the structure's order. The gradients are calculated with harder PAW data than usual, which can change the gradients at elements other than Bi by about a tenth.", "Spin–orbit coupling is left out, which can move the gradients at and beside Pb and Bi. In our tests it moved some heavy elements' by next to nothing, and Bi's in Bi₂Se₃ by over half.", "The remaining notes are on the crystal's structure and ground state.", "The ground state's band edges weren't searched for again with spin–orbit coupling, so its gap with that may be too wide. The ground state's two gaps alone don't show whether spin–orbit coupling has inverted the bands.", "r²SCAN puts Cu's and Ag's filled d levels too high, so such a compound's gap is typically 0.6 to 1.1 eV too narrow, and can close.", "With spin–orbit coupling a gap in r²SCAN is usually too narrow, unless the bands are inverted, so it needn't be nearer the real one than the gap without."], "caution": "Some of these results are doubtful; see the notes after them.", "values": {"sites": {"Ag1": {"Vzz_1e21_V_per_m2": -17.5, "asymmetry": 0.09}, "Ag2": {"Vzz_1e21_V_per_m2": -17.8, "asymmetry": 0.11}, "Pb1": {"Vzz_1e21_V_per_m2": -7.21, "asymmetry": 0.76}, "Pb2": {"Vzz_1e21_V_per_m2": -9.2, "asymmetry": 0.07}, "Pb3": {"Vzz_1e21_V_per_m2": -6.01, "asymmetry": 0.56}, "Bi1": {"Vzz_1e21_V_per_m2": -13.2, "asymmetry": 0.06, "Vzz_axis": "at 23° to its shortest bond (to S)", "isotope": "209Bi", "quadrupole_coupling_size_MHz": 134, "highest_NQR_line_MHz": 22.4}, "Bi2": {"Vzz_1e21_V_per_m2": -10.8, "asymmetry": 0.09, "Vzz_axis": "towards a neighbouring S", "isotope": "209Bi", "quadrupole_coupling_size_MHz": 110, "highest_NQR_line_MHz": 18.3}, "Bi3": {"Vzz_1e21_V_per_m2": 3.36, "asymmetry": 0.15, "Vzz_axis": "at 37° to its shortest bond (to S)", "isotope": "209Bi", "quadrupole_coupling_size_MHz": 34.3, "highest_NQR_line_MHz": 5.7}, "Bi4": {"Vzz_1e21_V_per_m2": -4.47, "asymmetry": 0.54, "Vzz_axis": "at 22° to its shortest bond (to S)", "isotope": "209Bi", "quadrupole_coupling_size_MHz": 45.6, "highest_NQR_line_MHz": 7.41}, "Bi5": {"Vzz_1e21_V_per_m2": -40.4, "asymmetry": 0.12, "Vzz_axis": "at 16° to its shortest bond (to S)", "isotope": "209Bi", "quadrupole_coupling_size_MHz": 412, "highest_NQR_line_MHz": 68.5}, "Bi6": {"Vzz_1e21_V_per_m2": -13.6, "asymmetry": 0.32, "Vzz_axis": "at 28° to its shortest bond (to S)", "isotope": "209Bi", "quadrupole_coupling_size_MHz": 139, "highest_NQR_line_MHz": 22.9}, "Bi7": {"Vzz_1e21_V_per_m2": -7.39, "asymmetry": 0.62, "Vzz_axis": "at 27° to its shortest bond (to S)", "isotope": "209Bi", "quadrupole_coupling_size_MHz": 75.4, "highest_NQR_line_MHz": 12.2}, "Cu1": {"Vzz_1e21_V_per_m2": 11.8, "asymmetry": 0.02, "isotope": "63Cu", "quadrupole_coupling_size_MHz": 62.7, "highest_NQR_line_MHz": 31.4}, "Cu2": {"Vzz_1e21_V_per_m2": 10.6, "asymmetry": 0.03, "isotope": "63Cu", "quadrupole_coupling_size_MHz": 56.6, "highest_NQR_line_MHz": 28.3}, "Cu3": {"Vzz_1e21_V_per_m2": 12.9, "asymmetry": 0.02, "isotope": "63Cu", "quadrupole_coupling_size_MHz": 68.6, "highest_NQR_line_MHz": 34.3}, "S1": {"Vzz_1e21_V_per_m2": -3.23, "asymmetry": 0.31, "isotope": "33S", "quadrupole_coupling_size_MHz": 5.42, "highest_NQR_line_MHz": 2.76}, "S2": {"Vzz_1e21_V_per_m2": 6.03, "asymmetry": 0.14, "isotope": "33S", "quadrupole_coupling_size_MHz": 10.1, "highest_NQR_line_MHz": 5.07}, "S3": {"Vzz_1e21_V_per_m2": 1.76, "asymmetry": 0.95, "isotope": "33S", "quadrupole_coupling_size_MHz": 2.96, "highest_NQR_line_MHz": 1.69}, "S4": {"Vzz_1e21_V_per_m2": -2.03, "asymmetry": 0.43, "isotope": "33S", "quadrupole_coupling_size_MHz": 3.4, "highest_NQR_line_MHz": 1.75}, "S5": {"Vzz_1e21_V_per_m2": 5.84, "asymmetry": 0.5, "isotope": "33S", "quadrupole_coupling_size_MHz": 9.8, "highest_NQR_line_MHz": 5.1}, "S6": {"Vzz_1e21_V_per_m2": -4.86, "asymmetry": 0.55, "isotope": "33S", "quadrupole_coupling_size_MHz": 8.15, "highest_NQR_line_MHz": 4.27}, "S7": {"Vzz_1e21_V_per_m2": 2.66, "asymmetry": 1.0, "isotope": "33S", "quadrupole_coupling_size_MHz": 4.46, "highest_NQR_line_MHz": 2.57}, "S8": {"Vzz_1e21_V_per_m2": -3.93, "asymmetry": 0.55, "isotope": "33S", "quadrupole_coupling_size_MHz": 6.6, "highest_NQR_line_MHz": 3.47}, "S9": {"Vzz_1e21_V_per_m2": 4.34, "asymmetry": 0.45, "isotope": "33S", "quadrupole_coupling_size_MHz": 7.28, "highest_NQR_line_MHz": 3.76}, "S10": {"Vzz_1e21_V_per_m2": -4.02, "asymmetry": 0.04, "isotope": "33S", "quadrupole_coupling_size_MHz": 6.75, "highest_NQR_line_MHz": 3.38}, "S11": {"Vzz_1e21_V_per_m2": 1.81, "asymmetry": 0.04, "isotope": "33S", "quadrupole_coupling_size_MHz": 3.04, "highest_NQR_line_MHz": 1.52}, "S12": {"Vzz_1e21_V_per_m2": 7.06, "asymmetry": 0.74, "isotope": "33S", "quadrupole_coupling_size_MHz": 11.8, "highest_NQR_line_MHz": 6.44}, "S13": {"Vzz_1e21_V_per_m2": 4.08, "asymmetry": 0.18, "isotope": "33S", "quadrupole_coupling_size_MHz": 6.84, "highest_NQR_line_MHz": 3.44}, "S14": {"Vzz_1e21_V_per_m2": -1.55, "asymmetry": 0.67, "isotope": "33S", "quadrupole_coupling_size_MHz": 2.59, "highest_NQR_line_MHz": 1.39}, "S15": {"Vzz_1e21_V_per_m2": -4.55, "asymmetry": 0.73, "isotope": "33S", "quadrupole_coupling_size_MHz": 7.63, "highest_NQR_line_MHz": 4.14}, "S16": {"Vzz_1e21_V_per_m2": -2.44, "asymmetry": 0.79, "isotope": "33S", "quadrupole_coupling_size_MHz": 4.09, "highest_NQR_line_MHz": 2.25}}}, "structure": {"cell": {"a": 12.723, "b": 4.032, "c": 29.199, "beta": 101.88}, "sites": [["Ag", "2e", 0.062, 0.25, 0.4492], ["Ag", "2e", 0.8898, 0.25, 0.9506], ["Pb", "2e", 0.3639, 0.25, 0.1735], ["Pb", "2e", 0.6871, 0.25, 0.1592], ["Pb", "2e", 0.8229, 0.25, 0.6604], ["Bi", "2e", 0.0171, 0.25, 0.146], ["Bi", "2e", 0.1368, 0.25, 0.6434], ["Bi", "2e", 0.2186, 0.25, 0.9542], ["Bi", "2e", 0.4013, 0.25, 0.4431], ["Bi", "2e", 0.5156, 0.25, 0.6931], ["Bi", "2e", 0.5533, 0.25, 0.9442], ["Bi", "2e", 0.7384, 0.25, 0.4557], ["Cu", "2e", 0.0334, 0.25, 0.7571], ["Cu", "2e", 0.2268, 0.25, 0.2517], ["Cu", "2e", 0.7203, 0.25, 0.2618], ["S", "2e", 0.0245, 0.25, 0.3637], ["S", "2e", 0.0463, 0.25, 0.2382], ["S", "2e", 0.1115, 0.25, 0.5354], ["S", "2e", 0.1602, 0.25, 0.8588], ["S", "2e", 0.1952, 0.25, 0.7362], ["S", "2e", 0.3039, 0.25, 0.0568], ["S", "2e", 0.3564, 0.25, 0.3475], ["S", "2e", 0.4295, 0.25, 0.5468], ["S", "2e", 0.4932, 0.25, 0.8529], ["S", "2e", 0.5395, 0.25, 0.2531], ["S", "2e", 0.6202, 0.25, 0.0569], ["S", "2e", 0.6956, 0.25, 0.754], ["S", "2e", 0.7124, 0.25, 0.3627], ["S", "2e", 0.7494, 0.25, 0.5614], ["S", "2e", 0.8483, 0.25, 0.8652], ["S", "2e", 0.9218, 0.25, 0.0367]], "relaxed_in": "r²SCAN", "starting_structure": "a measured one from the Crystallography Open Database"}, "ground_state": {"method": "r²SCAN", "program": "dft", "energy_above_hull_meV_per_atom": 0, "magnetic_order": "none"}, "notes_on_the_results": {"notes": ["By Löwdin's projections, Bi1's p orbital along the axis of Vzz holds 0.77 electrons, and the two across it 0.72 each on average; Bi5's p orbital along the axis of Vzz holds 0.81 electrons, and the two across it 0.70 each on average; Bi6's p orbital along the axis of Vzz holds 0.77 electrons, and the two across it 0.73 each on average. These counts move charge from anions to cations, so they compare only between sites with like neighbours, and to about 0.03 electron. In our tests an imbalance of under 0.2 electron followed the gradient poorly.", "Where the asymmetry is near 1, Vzz's sign and axis say little."]}, "run_times": {"this_property": ["r²SCAN single point with electric field gradients (62 atoms, 30 k-points, 800 eV cutoff): 6.0 min on 16 vCPUs (Intel Xeon).", "r²SCAN single point (62 atoms, 30 k-points): 2.6 min on 16 vCPUs (Intel Xeon).", "Together these used 2.3 vCPU-hours."]}}